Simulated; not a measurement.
{"formula": "Ag2In2Se3S", "space_group": "C2", "property": "band gap under pressure", "method": {"name": "r²SCAN+rVV10, from cells of slightly less and more volume with the shape and atoms relaxed, at 0 K", "program": "dft", "known_error": "In our tests of r²SCAN on nine mostly stiff crystals without moments, the gap's dE/d ln V was on average 1.0 eV from the measured one and its dE/dP 7 meV per GPa, though a soft crystal's error per GPa can be many times that."}, "notes": ["The remaining notes are on the crystal's structure and ground state.", "r²SCAN+rVV10 puts Cu's and Ag's filled d levels too high, so such a compound's gap is typically 0.6 to 1.1 eV too narrow, and can close."], "values": {"gap_slope_with_pressure_meV_per_GPa": null, "gap_slope_with_log_volume_eV": null, "least_direct_gap_slope_with_log_volume_eV": null, "hydrostatic_bulk_modulus_GPa": null}, "structure": {"cell": {"a": 13.029, "b": 6.138, "c": 5.958, "beta": 117.5}, "sites": [["Ag", "4c", 0.111, 0, 0.8029], ["In", "4c", 0.1269, 0.5097, 0.3717], ["Se", "2a", 0, 0.7655, 0], ["Se", "4c", 0.2399, 0.239, 0.2353], ["S", "2b", 0, 0.2944, 0.5]], "relaxed_in": "r²SCAN+rVV10", "starting_structure": "a calculated one, made by putting other elements into a structure from the Materials Project or the Crystallography Open Database and relaxing it with the learned potential PET-OMat"}, "ground_state": {"method": "r²SCAN+rVV10", "program": "dft", "energy_above_hull_meV_per_atom": 2, "band_gap_eV": 0.61, "magnetic_order": "none"}, "notes_on_the_results": {"notes": ["Under pressure the structure rearranges, with atoms moving by up to 0.14 Å, so the numbers that follow may be far off, and don't count as results. With 2% less and more volume (steps of 0.02 in ln V), and the shape and atoms relaxed, the pressure changes by +0.75 and −0.69 GPa, which is a bulk modulus of 36.2 GPa. Each 1% of volume changes a by 0.41%, b by −0.04% and c by 0.48%, and the angles too. The r²SCAN+rVV10 gap changes by +101 meV when squeezed and by −105 meV when stretched, so dE/d ln V is −5.15 eV and dE/dP is 142.2 meV per GPa. The gap stays direct, so the least direct gap has nearly the same slope."]}, "run_times": {"this_property": ["r²SCAN+rVV10 relaxation in a fixed cell, 9 runs (8 atoms, 200 k-points): from 35 s (3 steps) to 2.6 min (7 steps) on 16 vCPUs (AMD EPYC), summing to 11 min.", "r²SCAN+rVV10 single point with band energies, 3 runs (8 atoms, bands at 49 k-points): from 14 s to 16 s (both of those: 135 k-points) on 16 vCPUs (AMD EPYC), summing to 44 s.", "Together these used 3.1 vCPU-hours."]}}